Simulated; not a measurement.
{"formula": "Ni2Rh2Zn3", "space_group": "C2/m", "property": "plasma frequency and Fermi velocity", "method": {"name": "r²SCAN", "program": "The DFT code and BoltzTraP2 26.3.1", "known_error": "In our tests on 28 metals, its plasma frequencies missed the measured ones by 13% in the median and were mostly too high, most of all in the magnets Fe and FeSn, at 1.7 and 2.6 times the measured."}, "notes": ["BoltzTraP2 interpolated the bands from 1691 irreducible k-points. The sums over the Fermi surface are at 300 K, without spin–orbit coupling. The plasma frequency is Drude's, unscreened. All electrons are taken to have one mean free path λ, which isn't calculated. Correlations that make electrons heavier are left out."], "values": {"plasma_frequency_eV": 4.23, "rms_fermi_velocity_1e5_m_per_s": 3.84, "resistivity_times_mean_free_path_1e-16_ohm_m2": 12.4, "lowest_plasma_frequency_eV": 3.34, "highest_plasma_frequency_eV": 5.17, "resistivity_times_mean_free_path_along_best_axis_1e-16_ohm_m2": 9.04, "resistivity_times_mean_free_path_along_worst_axis_1e-16_ohm_m2": 16.9}, "structure": {"cell": {"a": 7.822, "b": 3.86, "c": 5.946, "beta": 101.82}, "sites": [["Ni", "4i", 0.138, 0, 0.4331], ["Rh", "4i", 0.2966, 0, 0.8457], ["Zn", "2a", 0, 0, 0], ["Zn", "4i", 0.416, 0, 0.2948]], "relaxed_in": "r²SCAN", "starting_structure": "a calculated one from the Alexandria database"}, "ground_state": {"method": "r²SCAN", "program": "dft", "energy_above_hull_meV_per_atom": 109, "magnetic_order": "none"}, "notes_on_the_results": {"notes": ["The plasma frequency is 5.17 eV at 3° from the normal to the bc plane, 3.95 along b and 3.34 at 3° from c, with a root mean square of 4.23. On their own k-mesh, these sums have 0.58 states per eV and atom at the Fermi level.", "The resistivity times λ is 9.04 × 10⁻¹⁶ Ω m² normal to the bc plane, 13.8 along b and 16.9 along c, with a harmonic mean of 12.4."]}, "run_times": {"this_property": ["r²SCAN single point with band energies, 5 runs (7 atoms, 576 k-points): from 7 s (bands at 320 k-points) to 17 s (bands at 1,691 k-points) on 16 vCPUs, summing to 59 s.", "BoltzTraP2, band interpolation and Boltzmann transport, 3 runs (7 atoms, 6 bands): from 6 s (224 irreducible k-points) to 16 s (1,691 irreducible k-points) on 4 vCPUs (Intel Xeon), summing to 29 s.", "Together these used 18 vCPU-minutes."]}}